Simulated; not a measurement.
{"formula": "Y6ZnSe4", "space_group": "Cmcm", "property": "plasma frequency and Fermi velocity", "method": {"name": "r²SCAN+rVV10", "program": "The DFT code and BoltzTraP2 26.3.1", "known_error": "In our tests on 28 metals, its plasma frequencies missed the measured ones by 13% in the median and were mostly too high, most of all in the magnets Fe and FeSn, at 1.7 and 2.6 times the measured."}, "notes": ["BoltzTraP2 interpolated the bands from 510 irreducible k-points. The sums over the Fermi surface are at 300 K, without spin–orbit coupling. The plasma frequency is Drude's, unscreened. All electrons are taken to have one mean free path λ, which isn't calculated. Correlations that make electrons heavier are left out."], "values": {"plasma_frequency_eV": 2.25, "rms_fermi_velocity_1e5_m_per_s": 2.63, "resistivity_times_mean_free_path_1e-16_ohm_m2": 29.0, "lowest_plasma_frequency_eV": 2.03, "highest_plasma_frequency_eV": 2.42, "resistivity_times_mean_free_path_along_best_axis_1e-16_ohm_m2": 26.9, "resistivity_times_mean_free_path_along_worst_axis_1e-16_ohm_m2": 33.9}, "structure": {"cell": {"a": 4.012, "b": 13.251, "c": 20.619}, "sites": [["Y", "4a", 0, 0, 0], ["Y", "4c", 0, 0.1699, 0.25], ["Y", "8f", 0, 0.2729, 0.5915], ["Y", "8f", 0, 0.446, 0.167], ["Zn", "4c", 0, 0.8344, 0.25], ["Se", "8f", 0, 0.0851, 0.1244], ["Se", "8f", 0, 0.3592, 0.0389]], "relaxed_in": "r²SCAN+rVV10", "starting_structure": "a calculated one from the Alexandria database"}, "ground_state": {"method": "r²SCAN+rVV10", "program": "dft", "energy_above_hull_meV_per_atom": 24, "magnetic_order": "none"}, "notes_on_the_results": {"notes": ["The plasma frequency is 2.42 eV along b, 2.30 along a and 2.03 along c, with a root mean square of 2.25. On their own k-mesh, these sums have 0.70 states per eV and atom at the Fermi level.", "The resistivity times λ is 26.9 × 10⁻¹⁶ Ω m² along b, 27.1 along a and 33.9 along c, with a harmonic mean of 29.0."]}, "run_times": {"this_property": ["r²SCAN+rVV10 single point with band energies, 7 runs (22 atoms, 80 k-points): from 27 s (bands at 44 k-points) to 2.0 min (bands at 320 k-points) on 16 vCPUs, summing to 9.1 min.", "BoltzTraP2, band interpolation and Boltzmann transport, 4 runs (22 atoms): from 2 s (12 bands, 226 irreducible k-points) to 4 s (12 bands, 510 irreducible k-points) on 4 vCPUs (AMD EPYC), summing to 12 s.", "Together these used 2.4 vCPU-hours."]}}